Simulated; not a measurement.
{"formula": "Cd2B2O5", "space_group": "P-1", "property": "self-trapping of a carrier as a small polaron", "of": {"carrier": "electron"}, "method": {"name": "r²SCAN supercell at one k-point, searched from several distortions in PBEsol, with the carrier's self-interaction avoided by taking its energy from an orbital of the distorted, neutral cell and its forces from a run with a twentieth of it, and corrected for the cell's size", "program": "VASP 6.6.1, with our DFT code for the permittivities, and pydefect 0.10.1 for the correction", "known_error": "In 34 cases in oxides and halides, of which only three were free holes, it agreed with measurement on whether a carrier traps itself."}, "notes": ["A starting distortion around a single atom was calculated for Cd, and for no other element.", "Only a few of the crystal's bonds and sites were distorted, so a trap elsewhere isn't ruled out.", "The remaining notes are on the crystal's structure and ground state.", "The gap in r²SCAN is typically 20 to 30% too narrow, by our tests."], "values": {"trapping_energy_eV": 0.0}, "structure": {"cell": {"a": 3.45, "b": 6.372, "c": 9.965, "alpha": 105.72, "beta": 90.78, "gamma": 91.82}, "sites": [["Cd", "2i", 0.2257, 0.3473, 0.0924], ["Cd", "2i", 0.2495, 0.7764, 0.6255], ["B", "2i", 0.3227, 0.8745, 0.1813], ["B", "2i", 0.3284, 0.3274, 0.656], ["O", "2i", 0.2007, 0.0802, 0.1981], ["O", "2i", 0.2569, 0.2922, 0.5177], ["O", "2i", 0.2713, 0.705, 0.0645], ["O", "2i", 0.2737, 0.524, 0.7495], ["O", "2i", 0.4767, 0.1527, 0.6999]], "relaxed_in": "r²SCAN", "starting_structure": "a measured one from the Crystallography Open Database"}, "ground_state": {"method": "r²SCAN", "program": "our DFT code", "energy_above_hull_meV_per_atom": 0, "magnetic_order": "none"}, "notes_on_the_results": {"notes": ["The supercell has 90 atoms, and its images lie 9.5 Å apart. In that cell, at one mean-value k-point, away from Γ, VASP relaxed three starting distortions with PBEsol, in which none bound the electron, and then the likeliest of them with r²SCAN. In r²SCAN, at that k-point, the undistorted cell's lowest empty orbital is 49% on Cd and 48% on O, counting only what lies within spheres about the atoms, which would miss much of it if it is s-like.", "No self-trapped electron was found. Held on a single Cd (one with 6 O neighbours), it costs 0.49 eV more than a free electron at the conduction-band bottom, and is on the verge of spreading out. So the trapping energy is given as 0. A large polaron, wider than the cell, isn't ruled out."]}, "run_times": {"this_property": ["Our DFT code, r²SCAN single point (18 atoms, 48 k-points): 14 s on 4 vCPUs (Intel Xeon 6975P-C).", "Our DFT code, r²SCAN DFPT Γ-point phonons, permittivity and Born charges with their ground state (18 atoms, 48 k-points, further k-points of its own for the field's response): 6 s on one H100 GPU.", "pydefect, finite-size charge corrections: 6 s on 4 vCPUs (AMD EPYC)."]}}